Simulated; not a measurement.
{"formula": "NaTl2AsF6", "space_group": "Fm-3m", "property": "refractive index and optical absorption", "method": {"name": "r²SCAN by independent particles, moved to HSE06's gap, without excitons, local fields, phonons or spin–orbit coupling", "program": "dft", "known_error": "In our tests on 54 crystals with direct gaps over 1.2 eV, it missed the refractive index measured below the gap by 3% on average, while Abbe numbers were about a quarter too high, and absorption near the edge was often only half the measured."}, "notes": ["If p, d or f levels of Tl form a band edge, spin–orbit coupling mixes them, which can brighten a weak or forbidden transition, though not one that parity forbids.", "The onsets share the error of HSE06's gap. In our tests on ten halides of Tl or Pb, HSE06 without spin–orbit coupling missed the measured gap by 0.3 eV on average, either way.", "In our tests on five halides of Tl or Pb, HSE06's gap with the coupling was 0.4 to 1.0 eV narrower than the measured one.", "Coordinates of k are in the reciprocal axes of the conventional cell.", "The remaining notes are on the crystal's structure and ground state.", "Without spin–orbit coupling, the gap in r²SCAN of a halide of Tl or Pb is typically about 10% too narrow.", "With spin–orbit coupling a gap in r²SCAN is usually too narrow, so it needn't be nearer the real one than the gap without."], "caution": "Some of these results are doubtful; see the notes after them.", "values": {"refractive_index_at_long_wavelengths": 1.8, "electronic_permittivity": 3.25, "refractive_index_at_589_nm": 1.84, "abbe_number": 31, "onset_of_direct_absorption_at_1_per_μm_eV": 4.92, "onset_above_band_gap_eV": 0.02, "onset_of_direct_absorption_at_10_per_μm_eV": 5.24, "direct_absorption_at_589_nm_per_μm": 0, "efficiency_of_an_ideal_solar_cell_0.5_μm_thick_by_direct_absorption_percent": 0.0}, "structure": {"cell": {"a": 8.632}, "sites": [["Na", "4a", 0, 0, 0], ["Tl", "8c", 0.25, 0.25, 0.25], ["As", "4b", 0.5, 0.5, 0.5], ["F", "24e", 0.2617, 0, 0]], "relaxed_in": "r²SCAN", "starting_structure": "a calculated one from the Open Quantum Materials Database"}, "ground_state": {"method": "r²SCAN", "program": "dft", "energy_above_hull_meV_per_atom": 53, "magnetic_order": "none"}, "notes_on_the_results": {"notes": ["Every transition is moved up by 0.89 eV, which makes the least direct gap 4.92 eV, as in HSE06. The band gap in HSE06 is 4.90 eV, and without phonons nothing is absorbed between the two.", "The transition across r²SCAN's least direct gap, at a point near k = (1, 0.48, 0), is weak: its Kane energy 2|p|²/m is 0.50 eV, as a mean over polarisations. The first transition at that point whose mean Kane energy is 1 eV or more lies 1.37 eV higher.", "Up to 12 eV, the mean ε₂, smoothed by 0.1 eV, has peaks of 4.4 at 6.8 eV, 4.7 at 7.5 eV, 9.0 at 9.3 eV and 4.4 at 11.2 eV.", "Spin–orbit coupling, which is left out, narrows the least direct gap by 0.24 eV, and may move the onsets by as much.", "The remaining notes are on the crystal's structure and ground state.", "The crystal's relaxation began in space group R-3 with 10 atoms in the primitive cell, and ended within 0.03 Å of the higher symmetry of space group Fm-3m."]}, "run_times": {"this_property": ["HSE06 single point with band energies (10 atoms, 3×3×3 k-mesh, bands at 5 k-points): 8 s on 16 vCPUs (Intel Xeon).", "r²SCAN single point with independent-particle optics (10 atoms, 5×5×5 k-mesh, 80 bands, k·p interpolation between the k-points): 37 s on 4 vCPUs (Intel Xeon).", "r²SCAN single point with independent-particle optics (10 atoms, 5×5×5 k-mesh, 1 k-point for the optics, 19 empty bands): 13 s on 4 vCPUs (Intel Xeon).", "Together these used 5.5 vCPU-minutes."]}}